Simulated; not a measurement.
{"formula": "Y4GeSiS2", "space_group": "I-4m2", "property": "Bader charges", "method": {"name": "r²SCAN, with Bader's analysis of the density", "program": "our DFT code", "known_error": "In our tests on over 100 crystals, our DFT code's and VASP's mean charges of an element differed by 0.01 e in the median, and by about 0.3 e at most, in perchlorates, where our DFT code's match a calculation with all the electrons."}, "notes": ["A Bader charge is not an oxidation state: in a salt it's usually smaller, and in an alloy it also counts how the atoms share the space.", "Our own script averages the atoms' charges, and gives any maximum of the density on a bond between two like atoms of a non-metal or metalloid to those atoms.", "Electrons between the atoms, as in an electride, count as an atom's unless the density has a maximum there."], "structure": {"cell": {"a": 5.714, "c": 11.461}, "sites": [["Y", "4e", 0, 0, 0.2506], ["Y", "4f", 0, 0.5, 0.4996], ["Ge", "2a", 0, 0, 0], ["Si", "2c", 0, 0.5, 0.25], ["S", "2b", 0, 0, 0.5], ["S", "2d", 0, 0.5, 0.75]], "relaxed_in": "r²SCAN", "starting_structure": "a calculated one from the Alexandria database"}, "values": {"mean_charges_e": {"Y": 1.77, "Ge": -1.98, "Si": -2.01, "S": -1.54}, "mean_basin_volumes_Å3": {"Y": 15.7, "Ge": 33.6, "Si": 33.6, "S": 28.4}}, "ground_state": {"method": "r²SCAN", "program": "our DFT code", "energy_above_hull_meV_per_atom": 10, "magnetic_order": "none"}, "run_times": {"this_property": ["Our DFT code, r²SCAN single point with Bader charges (8 atoms, 432 k-points): 21 s on 4 vCPUs (AMD EPYC)."]}}